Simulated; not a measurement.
{"formula": "Dy3AgGeS7", "space_group": "P6_3", "property": "point defect", "of": {"defect": "Ag vacancy"}, "method": {"name": "r²SCAN supercell at one k-point, searched from several starting structures in PBEsol, corrected for its size, and set against HSE06's band edges", "program": "VASP 6.6.1, with our DFT code for the band edges and the permittivity, and pydefect 0.10.1 for the correction", "known_error": "This sort of defect wasn't checked systematically, but donors' levels deeper than 0.1 eV were 0.4 eV from measured ones on average, and anion vacancies' 0.6 eV, and localised holes were up to 0.8 eV too deep; formation energies were 0.5 eV off for Schottky and Frenkel pairs, nearly all in halides, and a like calculation of neutral oxygen vacancies was 0.8 eV off."}, "notes": ["Charges from +1 to −1 were calculated, in a supercell of 48 atoms whose images lie 10.0 Å apart. There, at one mean-value k-point, away from Γ, VASP relaxed eleven defect structures with PBEsol, and then, with r²SCAN, the best at each charge that the defect held. A relaxation stops, often at its first step in the second functional, once it is predicted to gain under 4 meV more in the first or 8 meV in the second, and that gain is counted. One that runs out of steps may have up to 50 meV left. The size correction (after Kumagai and Oba) uses a static permittivity of 15.8 to 16.3 by axis.", "Aligned by the mean electrostatic potential, HSE06's valence-band top lies 0.40 eV below r²SCAN's, and its conduction-band bottom 0.20 eV above r²SCAN's, whose gap is 2.33 eV with the supercell's settings. The 4f electrons of Dy are held in the core, so any band edge, level or trapping that they would bring is left out. Unless it is said below, a deep level stays put while those edges move, so its depth changes by that edge's shift.", "The remaining notes are on the crystal's structure and ground state.", "Dy is calculated as trivalent, with its 4f electrons held in the core, so their moment and levels are left out. Its PAW file is pslibrary's, regenerated with an added f projector that was set by agreement with VASP.", "r²SCAN puts Cu's and Ag's filled d levels too high, so such a compound's gap is typically 0.6 to 1.1 eV too narrow, and can close."], "caution": "Some of these results are doubtful; see the notes after them.", "structure": {"cell": {"a": 9.981, "c": 5.774}, "sites": [["Ag", "2a", 0, 0, 0], ["Dy", "6c", 0.1332, 0.361, 0.3978], ["Ge", "2b", "1/3", "2/3", 0.813], ["S", "2b", "1/3", "2/3", 0.1919], ["S", "6c", 0.107, 0.275, 0.9366], ["S", "6c", 0.1016, 0.5807, 0.6514]], "relaxed_in": "r²SCAN", "starting_structure": "a guess, made by putting other elements into another crystal's structure, and relaxing or resizing it with learned potentials"}, "values": {"host_band_gap_eV": 2.92, "stable_charges": [1, 0, -1], "transition_levels": [{"charges": "+1/0", "above_valence_band_eV": null, "below_conduction_band_eV": null}, {"charges": "0/-1", "above_valence_band_eV": 0.85, "below_conduction_band_eV": 2.07}], "formation_energy_with_fermi_level_at_valence_band_top_eV": {"+1": -0.21, "0": 0.19, "-1": 1.04}, "formation_energy_with_fermi_level_in_mid_gap_eV": -0.42, "growth_for_these_energies": {"favours_the_defect": "most", "chemical_potentials_from_elements_at_0_K_eV": {"Ag": -0.28}, "in_equilibrium_with": ["the phases into which the crystal would decompose, in its place", "solid GeS₂ from the Materials Project", "solid Dy₂S₃ (structure by analogy)", "solid Ag₂GeS₃ from our own calculations", "solid Dy₆S₁₁ (structure by analogy)"]}, "opposite_growth": {"chemical_potentials_from_elements_at_0_K_eV": {"Ag": 0.0}, "in_equilibrium_with": ["the phases into which the crystal would decompose, in its place", "elemental Ag"], "adds_to_formation_energy_eV": 0.28}, "unpaired_electrons": {"+1": null, "0": 1, "-1": 0}}, "ground_state": {"method": "r²SCAN", "program": "our DFT code", "energy_above_hull_meV_per_atom": 10, "magnetic_order_without_4f_moments": "none"}, "notes_on_the_results": {"notes": ["The level (+1/0) isn't settled, since if the localised hole comes out too deep, it comes out too near the valence band. The crossing (+1/−1) doesn't depend on that, and lies 0.63 eV above the valence-band top. At the level (0/−1) the hole is localised on a single Ag (one with 3 S neighbours), though it is at the point of spreading. Its energy is taken from the orbital that it empties, in the distorted cell with that orbital filled, since r²SCAN would spread it out, and moves with the valence-band top from r²SCAN to HSE06. In our tests holes that spread this far over their neighbours came out 0.2 to 0.3 eV too deep in a cell of the usual size.", "At a charge of −1, its 3 nearest S (at first 2.42 Å away) move about 0.15 Å inwards, and its 2 nearest Ag (at first 2.89 Å away) move about 0.15 Å inwards. At a charge of +1, one Ag atom nearby moves 1.1 Å, to lie between two empty sites, and then has 6 S at 2.43 to 2.94 Å. At a charge of 0 the defect has the localised hole. 38% of its orbital is on one Ag, with 43% in all on four S nearby. The Ag's 3 bonds to S, of 2.45 Å, lengthen by between 0.13 and 0.32 Å. The Ag moves 0.94 Å relative to those neighbours.", "These energies put the crystal 10 meV per atom above its competing phases of other formulas, which is within the functional's error, so it is taken as level with them, which narrows the chemical potentials' range or fixes them.", "The following capture's numbers are only for information, and aren't settled, since the carrier is loosely trapped, and in GaN such a one's emission came out 0.8 eV too low. At a charge of 0 the defect can capture an electron from the conduction-band bottom, which frees 2.07 eV. The atoms then move, by 10.7 amu^½ Å in mass-weighted distance, and give 0.47 eV to phonons, so the emission peaks at 1.60 eV. Of that relaxation, 0.14 eV is the correction for the cell's size, mostly for the ions' polarisation beyond it. The motion and its forces are only those within the cell. By the forces that set off that motion, the phonons' mean energy is 27 meV, and so the Huang–Rhys factor is 17. That makes the band 0.26 eV wide at half its height in the cold, and 0.38 eV at 300 K. The two states' parabolas cross 1.4 eV up, which is the classical barrier to capture without light. Any error in HSE06's gap passes into these energies.", "The spin isn't settled, since with two unpaired electrons the charge of +1 lies only about 0.01 eV higher than with none.", "Whether the perfect crystal traps a hole as deeply isn't known.", "These numbers aren't settled, and are only for information. Counted from the valence-band top, the runs put the level (+1/0) at 0.40 eV.", "With the Fermi level less than 0.21 eV above the valence-band top, or less than 1.88 eV below the conduction-band bottom, its energy is below zero, so it would form until it had pushed the Fermi level back.", "The charge 0 is stable by only 0.23 eV, which is within this method's error, so it may not be stable at all. Each charge's spin was chosen at a k-point that splits degenerate levels, and in PBEsol unless another came close there, so a higher one may be the true one. Only the nearest neighbours are listed, so longer bonds may be left out. HSE06 often makes so wide a gap too narrow, by a few tenths of an eV or, in the widest, by over 2 eV, so levels may lie further from one edge or both than is given, and one just inside the true gap may be missed. The edges' error also passes into the formation energies of charged states, and of those with a shallow or localised carrier."]}, "run_times": {"this_property": ["Our DFT code, r²SCAN single point (24 atoms, 36 k-points): 14 s on 4 vCPUs (AMD EPYC).", "Our DFT code, HSE06 single point with band energies (24 atoms, 36 k-points, bands at 4 k-points): 11 min on 16 vCPUs (Intel Xeon).", "Our DFT code, r²SCAN single point with band energies (24 atoms, 45 k-points, bands at 4 k-points): 22 s on 4 vCPUs (AMD EPYC).", "Our DFT code, r²SCAN DFPT Γ-point phonons, permittivity and Born charges with their ground state (24 atoms, 45 k-points, 288-point k-mesh for the field's response in a reduced basis): 26 min on 16 vCPUs (Intel Xeon).", "pydefect, finite-size charge corrections, 18 runs: 2 to 3 s each on 4 vCPUs (AMD EPYC), summing to 43 s.", "Its runs, timed or not, include those on the perfect crystal, and any on an element, but not those behind its hull of competing phases."]}}